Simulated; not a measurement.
{"formula": "SrCuV2O7", "space_group": "Pnma", "property": "electric field gradients and quadrupole couplings", "method": {"name": "r²SCAN+U (U = 3 eV on Cu and 1 eV on V)", "program": "dft", "known_error": "In our tests on 74 crystals, none a known magnet or with a U, 83 quadrupole couplings lay typically 10% from the measured ones, but small ones can be far off, and in four salts with nearly degenerate d orbitals Fe's Mössbauer splittings were mostly 1.6 to 3 times too large."}, "notes": ["The gradients are for atoms at rest. Vzz is the tensor's principal value of largest size. A coupling is the size of eQVzz/h, for the isotope's tabulated quadrupole moment Q (Stone, IAEA, INDC(NDS)-0833, 2021). A site's number counts its element's sites in the structure's order.", "The gradients are those of the magnetic state, whose order, uneven filling of the orbitals or slight distortion can give a site a gradient or an asymmetry that the structure's symmetry forbids. Where it makes a site's atoms differ, the largest is given. An NQR line leaves out the hyperfine field of that order, which would split it.", "The remaining notes are on the crystal's structure and ground state.", "In our tests on ten oxides and oxychlorides of divalent Cu, the gap in r²SCAN with a U missed measured ones by 0.4 eV on average, and was from 1.0 too narrow to 0.4 too wide.", "r²SCAN+U can choose the wrong magnetic order, or give one to a crystal that really has none."], "caution": "Some of these results are doubtful; see the notes after them.", "structure": {"cell": {"a": 14.464, "b": 5.466, "c": 7.415}, "sites": [["Sr", "4c", 0.1996, 0.25, 0.1173], ["Cu", "4c", 0.1365, 0.25, 0.6106], ["V", "4c", 0.3882, 0.25, 0.8568], ["V", "4c", 0.4114, 0.25, 0.3863], ["O", "4c", 0.0248, 0.25, 0.134], ["O", "4c", 0.3698, 0.25, 0.6173], ["O", "4c", 0.4936, 0.25, 0.9277], ["O", "8d", 0.1413, 0.0003, 0.7961], ["O", "8d", 0.1719, 0.499, 0.4343]], "relaxed_in": "r²SCAN+U (U = 3 eV on Cu and 1 eV on V)", "starting_structure": "a measured one from the Crystallography Open Database"}, "values": {"sites": {"Sr": {"Vzz_1e21_V_per_m2": -4.67, "asymmetry": 0.49, "isotope": "87Sr", "quadrupole_coupling_size_MHz": 34.4, "highest_NQR_line_MHz": 5.62}, "Cu": {"Vzz_1e21_V_per_m2": -19.3, "asymmetry": 0.0, "Vzz_axis": "towards a neighbouring O", "isotope": "63Cu", "quadrupole_coupling_size_MHz": 103, "highest_NQR_line_MHz": 51.3}, "V1": {"Vzz_1e21_V_per_m2": -4.72, "asymmetry": 0.28, "isotope": "51V", "quadrupole_coupling_size_MHz": 5.94, "highest_NQR_line_MHz": 1.26}, "V2": {"Vzz_1e21_V_per_m2": -5.49, "asymmetry": 0.82, "isotope": "51V", "quadrupole_coupling_size_MHz": 6.91, "highest_NQR_line_MHz": 1.37}, "O1": {"Vzz_1e21_V_per_m2": -1.43, "asymmetry": 0.91, "isotope": "17O", "quadrupole_coupling_size_MHz": 0.884, "highest_NQR_line_MHz": 0.237}, "O2": {"Vzz_1e21_V_per_m2": 3.75, "asymmetry": 0.35, "isotope": "17O", "quadrupole_coupling_size_MHz": 2.32, "highest_NQR_line_MHz": 0.68}, "O3": {"Vzz_1e21_V_per_m2": 2.06, "asymmetry": 0.73, "isotope": "17O", "quadrupole_coupling_size_MHz": 1.28, "highest_NQR_line_MHz": 0.353}, "O4": {"Vzz_1e21_V_per_m2": -4.1, "asymmetry": 0.91, "isotope": "17O", "quadrupole_coupling_size_MHz": 2.54, "highest_NQR_line_MHz": 0.681}, "O5": {"Vzz_1e21_V_per_m2": 3.1, "asymmetry": 0.69, "isotope": "17O", "quadrupole_coupling_size_MHz": 1.92, "highest_NQR_line_MHz": 0.534}}}, "ground_state": {"method": "r²SCAN+U", "program": "dft", "energy_above_hull_meV_per_atom": 8, "magnetic_order": "ferromagnetic", "kind_of_order_is_decided_in_this_method": false}, "notes_on_the_results": {"notes": ["Among the atoms of Cu, Vzz lies along 2 different directions.", "By Löwdin's projections, Cu's d orbitals hold 9.21 electrons, and dxy + dx²−y² − (dxz + dyz)/2 − dz² is −0.67, with z along the axis of Vzz. These counts move charge from anions to cations, so they compare only between sites with like neighbours, and to about 0.03 electron. A positive imbalance makes Vzz more positive, but uneven p orbitals, which aren't counted, often outweigh it.", "Where the asymmetry is near 1, Vzz's sign and axis say little.", "The remaining notes are on the crystal's structure and ground state.", "The magnetic order is undecided, since the lowest states are too close to rank with confidence.", "The electrons with a U may settle in several states, and this is the lowest that a search found in this cell."]}, "run_times": {"this_property": ["r²SCAN+U single point with electric field gradients (44 atoms, 64 k-points, spin-polarised): 91 s on 16 vCPUs (AMD EPYC).", "r²SCAN+U single point (44 atoms, 64 k-points, spin-polarised): 66 s on 16 vCPUs (AMD EPYC).", "Together these used 42 vCPU-minutes."]}}